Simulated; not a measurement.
{"formula": "CsCeF5", "space_group": "Immm", "property": "effective masses", "method": {"name": "r²SCAN without spin–orbit coupling or phonons, as the bare bands' conductivity masses, averaged over each edge's carriers at 300 K", "program": "The DFT code and BoltzTraP2 26.3.1"}, "notes": ["A carrier's mass is the harmonic mean over directions.", "The distance to the next band is the least at one k-point, among the states within 0.1 eV of the edge.", "Values are capped at 50 mₑ. A heavier mass is only rough, and the interpolation's noise can make it far too light.", "Coordinates of k are in the reciprocal axes of the conventional cell.", "The remaining notes are on the crystal's structure and ground state.", "The gap of a halide in r²SCAN is typically 25 to 35% too narrow, by our tests."], "caution": "Some of these results are doubtful; see the notes after them.", "structure": {"cell": {"a": 4.584, "b": 8.248, "c": 10.1}, "sites": [["Cs", "2a", 0, 0, 0], ["Ce", "2c", 0.5, 0.5, 0], ["F", "2d", 0.5, 0, 0.5], ["F", "4h", 0, 0.259, 0.5], ["F", "4i", 0, 0, 0.2922]], "relaxed_in": "r²SCAN", "starting_structure": "a calculated one from the Alexandria database"}, "values": {"electron_mass_mₑ": "over 50", "electron_masses_by_direction_mₑ": {"along a": "over 50", "along b": "over 50", "along c": "over 50"}, "electron_density_of_states_mass_mₑ": 50, "effective_density_of_conduction_states_at_300_K_per_cm3": 8.8e+21, "conduction_bottom_at": "zone-boundary point k = (0.5, 0, 0.5)", "distance_to_the_next_conduction_band_eV": 0.16, "hole_mass_mₑ": 2.3, "hole_masses_by_direction_mₑ": {"along c": 0.81, "along a": 25, "along b": 38}, "hole_density_of_states_mass_mₑ": 6.4, "effective_density_of_valence_states_at_300_K_per_cm3": 4e+20, "valence_top_at": "Γ", "distance_to_the_next_valence_band_eV": 0.09}, "ground_state": {"method": "r²SCAN", "program": "dft", "energy_above_hull_meV_per_atom": 94, "magnetic_order": "none"}, "notes_on_the_results": {"notes": ["The conduction band comes within 0.02 eV of its bottom at Γ too.", "Electrons, whose edge lies at the zone-boundary point k = (0.5, 0, 0.5): 810 mₑ along a, over 100000 along b and over 100000 along c, with a harmonic mean of 2400. Their band comes within 0.02 eV of that edge at Γ, where the gap counts as direct. Their density-of-states mass, with all bands and valleys, is 49.7 mₑ. At the edge's own wavevector, the next band lies 0.16 eV higher. Among the states within 0.1 eV of the edge, that vertical distance is no smaller.", "The conduction band may be cerium's 4f, which r²SCAN misplaces.", "The remaining notes are on the crystal's structure and ground state.", "The crystal lies 94 meV per atom above another structure of this formula, a measured one (COD 2239415) in space group P2_1/c."], "on_the_method": {"known_error": "We have no test on bands as narrow as its electrons', whose masses depend strongly on the functional, and whose real carriers often hop as small polarons."}}, "run_times": {"this_property": ["r²SCAN single point with band energies (7 atoms, 45 k-points, bands at 54 k-points): 14 s on 4 vCPUs (Intel Xeon).", "r²SCAN single point with band energies, 4 runs (7 atoms, 45 k-points): from 9 s (bands at 320 k-points) to 15 s (bands at 290 k-points) on 16 vCPUs (Intel Xeon), summing to 48 s.", "BoltzTraP2, band interpolation and Boltzmann transport (7 atoms, 8 bands, 556 irreducible k-points): 8 s on 4 vCPUs (AMD EPYC).", "Together these used 14 vCPU-minutes."]}}